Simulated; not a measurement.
{"formula": "Pd6PtGe2", "space_group": "R-3m", "property": "optical response and colour of a metal", "method": {"name": "r²SCAN", "program": "dft", "known_error": "In our tests on 21 metals, its reflectance near 633 nm missed the measured one by 4 percentage points in the median, but by 19 to 28 in copper, TiN and AuAl₂, and in an earlier test by 38 in VN."}, "notes": ["The spectrum is that of independent particles, without local fields or spin–orbit coupling. The free electrons' damping isn't calculated, but taken as 0.1 eV. The transitions between bands are smeared by 0.1 eV, and their lifetimes, which would smooth peaks and dips, are left out.", "A reflectance is a flat surface's at normal incidence, and the colour is that of its mirror reflection in daylight. They and ε are means over polarisations. The film is free-standing and has that mean ε, and the sunlight is AM1.5G. The sphere is far smaller than the wavelength, and a value for a range is a mean over photon energy.", "The lowest plasmon is taken as the first energy at which ε₁ rises through zero with an ε₂ under 2, or under 5 if that zero is sharp."], "structure": {"cell": {"a": 4.346, "c": 25.447}, "sites": [["Pd", "6c", 0, 0, 0.1947], ["Pd", "6c", 0, 0, 0.3013], ["Pd", "6c", 0, 0, 0.4159], ["Pt", "3a", 0, 0, 0], ["Ge", "6c", 0, 0, 0.0988]], "relaxed_in": "r²SCAN", "starting_structure": "a calculated one from the Alexandria database"}, "values": {"unscreened_plasma_energy_of_free_electrons_eV": 3.77, "least_unscreened_plasma_energy_over_polarisations_eV": 3.0, "polarisation_of_plasmon_and_onset": "across c", "lowest_plasmon_eV": null, "interband_onset_eV": null, "reflectance_percent": {"450 nm": 56, "550 nm": 59, "633 nm": 63, "650 nm": 63}, "permittivity_at_633_nm": {"ε1": -7.9, "ε2": 22}, "interband_ε2": {"0.5 eV": 73, "0.75 eV": 62, "1 eV": 36, "1.25 eV": 33, "1.5 eV": 30, "2 eV": 21, "3 eV": 11, "5 eV": 6.1}, "plasmonic_quality_−ε1/ε2_at_633_nm": 0.37, "colour_CIELAB": {"L*": 82, "a*": 1, "b*": 4, "C*": 4}, "sunlight_absorbed_by_an_opaque_piece_percent": 37, "daylight_through_a_10_nm_film_percent": 23, "width_of_hyperbolic_range_eV": 0.0, "absorption_of_a_small_sphere_in_water_um2_per_um3": {"400 to 700 nm": 18, "700 to 1350 nm": 4.5}, "mean_interband_ε2_from_800_to_2500_nm": 44}, "ground_state": {"method": "r²SCAN", "program": "dft", "energy_above_hull_meV_per_atom": 74, "magnetic_order": "none"}, "notes_on_the_results": {"notes": ["The free electrons' plasma energy is 3.77 eV (4.1 across c and 3.0 along c). The plasmon is given for light polarised across c, where the crystal conducts best. That polarisation's ε₁ first rises through zero at 5.06 eV, but with an ε₂ of 6.0 that is too damped to count as a plasmon. That polarisation has no plasmon up to 24 eV.", "For light polarised across c, the ε₂ of the transitions between bands is already over 1 at 0.3 eV, the lowest energy that is looked at, so no onset is given.", "The absorption of a small sphere of it in water has no strong, clear peak between 0.5 and 5 eV, but rises to 68 μm² per μm³ by 5 eV. The sphere's plasmon needs ε₁ near −3.5 and a small ε₂.", "From 6.09 eV to 6.77 eV, ε₁ is negative for one polarisation and positive for another, and that is the widest of several such stretches. But to count as hyperbolic it has to be larger in size than ε₂ in both, and no such range is 0.05 eV wide. Within that stretch it comes nearest at 6.39 eV, where ε is 0.64 + 4.6i across c and −0.60 + 4.2i along c."]}, "run_times": {"this_property": ["r²SCAN single point with independent-particle optics (9 atoms, 400 k-points, 157 bands, k·p interpolation between the k-points): 2.3 min on 4 vCPUs (Intel Xeon)."]}}